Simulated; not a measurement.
{"step": "RhF6* + Zn* → RhF5* + ZnF*", "face": "Rh(111)", "about": "Part of a network of reactions for the thermal atomic layer deposition of Rh on itself. The slab was cut from the crystal at rev-vdW-DF2's lattice (a = 3.811 Å), and is 6.6 Å thick, with its lowest 50% of atoms held. In rev-vdW-DF2's tests of this slab with Cl, CO and an adatom, a finer k-mesh than the energies' moved an energy of adsorption by up to 0.01 eV (0.6%), a wider cell (where the site was the same) by 0.04 eV (2.1%), and more held layers by 0.06 eV (3.0%), where the percentages are of those energies' mean size. The clean slab has no moment in rev-vdW-DF2, but r²SCAN+rVV10 has a magnetic state that is 3 meV an atom lower, which isn't used.", "method": "Plane-wave PAW DFT in our DFT code. rev-vdW-DF2 made the structures and vibrations, from starts that learned potentials proposed, and r²SCAN+rVV10, optB88-vdW and RPBE are single points on those structures. optB88-vdW is close kin to rev-vdW-DF2, so their agreement shows little, and RPBE has no dispersion, so it binds large fragments too weakly. A star marks what is adsorbed. Each fragment is alone in its cell on a clean face, where a film that grows is crowded and rough. Energies are electronic, with no zero-point energy unless they say so. The slab is Rh64, with its lowest 32 atoms held, in a cell of 1.01 nm² by 25 Å, with a dipole correction. Its k-mesh is 2×2 shifted for structures and 3×3 shifted for energies, which are extrapolated from a Gaussian smearing of 0.2 eV. Each energy had a search for lower electronic states. rev-vdW-DF2's also tested for a magnet, and the other methods have spin only where it found one. Wavenumbers are with the slab held still, so by the reduced mass the stretch of a bond to one of its atoms is too low, by up to about half where that atom is much the lighter. Reactants and products are each at their lowest found, and apart, from runs that aren't among those timed here. For a metal complex that any cycle doses, a whole silane, H2, O2, O3 and N2O, that is only among the forms in which it lands from the gas. Atoms count as bonded within 1.22 times the sum of their covalent radii plus 0.1 Å, and hollows of different stacking aren't told apart.", "search": "The learned potential PET-MAD began 18 scans and 40 guesses with the bonds half made, and refined the lowest. Another learned potential climbed from 32 copies of the lowest tops. DFT tried 2 of the lowest paths, and a lower one may exist. Moves between sites and conformers are taken to be faster than the step. One calculator jumped between all these structures, which is the likely cause of any warning on its trajectory's energy.", "known_errors": ["Against 15 barriers of small molecules on Ru, Rh, Ir and NiAl, derived from measurements (three are those of functionals that match molecular beams, one of them RPBE), the mean absolute error was 0.41 eV (46% of the mean size) in rev-vdW-DF2, 0.50 (55%) in r²SCAN+rVV10, 0.35 (39%) in optB88-vdW and 0.16 (18%) in RPBE. On average rev-vdW-DF2 put the 7 from the gas 0.56 eV (77%) too low, the 5 splittings on the surface 0.29 eV (31%) too low and the 3 recombinations 0.28 eV (22%) too high. In rev-vdW-DF2, 29 differences between them of over 0.2 eV (0.87 on average) were 58% off, and 86% had the right sign. So rev-vdW-DF2 missed our pass mark (0.2 eV and 25%, with differences under 50% off and 85% right in sign). RPBE met it. Trends between faces are barely tested. No measured case had a halogen, a precursor or a large ligand, or was on Mo or a silicide.", "In all 26 whole reactions that were checked against tabulated enthalpies (of metal halides, carbonyls and RuO₄), all four methods put the way from the gaseous precursor to the film too far uphill, by a mean 1.6 to 1.9 eV a molecule (47% to 57% of the mean size). Their spread doesn't show this error, and how it's shared among the steps is unknown.", "A random 162 steps were searched again on PET-MAD alone, about three times as hard and from another seed. In rev-vdW-DF2 its top was over 0.1 eV lower (about 14% of a typical barrier) in 24, and that much higher in 11. Only 10 of the lower ones were converged saddles that lead to the products, and those were at most 0.5 eV lower.", "As a test of the program alone, VASP made r²SCAN+rVV10 single points on the same structures for 1099 steps of smaller fragments without spin. Its barriers differed from our DFT code's by a mean 0.004 eV (0.6% of their mean size), and by at most 0.03."], "outcome": "On the lowest proposed path DFT couldn't converge this step's saddle, so the barrier is only an estimate, which may be too high or too low. The top is no stationary point: DFT relaxed it with its reacting coordinates held where PET-MAD's path was highest, and with springs on any other bond within the adsorbate that was about to part. ", "reaction_energy_eV": {"rev-vdW-DF2": -1.78, "r²SCAN+rVV10": -2.17, "optB88-vdW": -1.73, "RPBE": -1.59, "range": "0.58 eV, 32% of their mean size (0.44 eV without RPBE)", "signs": "agree"}, "in_rev-vdW-DF2": {"apart": {"RhF6*": "F to 1 Rh (×3)", "Zn*": "Zn to 3 Rh", "RhF5*": "Rh to 2 Rh; F to 1 Rh (×4)", "ZnF*": "Zn to 3 Rh"}, "at_the_top": {"bonds_to_the_slab_Å": {"F2–Rh(s)": [2.08], "F5–Rh(s)": [2.07], "F7–Rh(s)": [2.07], "Zn8–Rh(s)": [2.47, 2.52, 2.95]}, "own_bonds_Å": {"Rh1–F2": 2.02, "Rh1–F3": 1.87, "Rh1–F4": 1.87, "Rh1–F5": 2.02, "Rh1–F6": 1.87, "Rh1–F7": 2.02}, "bader_charge_e": -0.94, "bader_charges_e": {"Rh1": 1.87, "F2": -0.6, "F3": -0.49, "F4": -0.49, "F5": -0.59, "F6": -0.49, "F7": -0.59, "Zn8": 0.45}, "work_function_eV": {"clean": 5.43, "with_it": 7.2}, "d_band_centre_of_the_bonded_atoms_when_clean_eV": -1.77, "moment_of_the_cell_μB": 0.95, "largest_move_of_a_slab_atom_Å": 0.06, "wavenumbers_cm-1": "40i 36 38 45 92 96 99 100 168 180 186 188 203 205 244 307 335 336 416 419 428 599 601 623", "structure_Å": "Rh1 0.00 0.00 3.26; F2 1.41 -0.85 2.09; F3 0.00 -1.58 4.27; F4 1.38 0.76 4.27; F5 -1.44 -0.80 2.10; F6 -1.34 0.80 4.29; F7 0.00 1.65 2.10; Zn8 3.88 -3.23 2.06; Rh(s) 1.29 -0.72 0.02; Rh(s) -1.45 -0.72 0.03; Rh(s) -0.08 1.65 0.04; Rh(s) 2.56 -3.06 -0.02; Rh(s) 3.95 -5.36 0.02; Rh(s) 5.35 -3.04 0.02"}}, "notes": ["RhF6* is taken as it lands from the gas, with no full bond from its Rh to the slab. A form with one may be much lower, and may be the one in which it lands on another face.", "In rev-vdW-DF2, r²SCAN+rVV10, optB88-vdW, RPBE the top lies below the reactants or the products, so the barrier is only the rise to the higher of those."], "doubts": ["Some of these results are doubtful; see the notes after them."], "notes_on_the_results": {"doubts": ["RhF6* has a moment, but r²SCAN+rVV10 would make the whole slab a magnet. So that method ran without spin, and its energy includes rev-vdW-DF2's change with spin, of -0.07 eV.", "The top has a moment, but r²SCAN+rVV10 would make the whole slab a magnet. So that method ran without spin, and its energy includes rev-vdW-DF2's change with spin, of -0.05 eV.", "The minimum just before the top, with the reactants side by side, lies 0.19 eV below them apart, so the barrier from there is that much higher."]}, "run_times": ["a search for a fragment's poses with the learned potential PET-MAD (71 atoms): 843 s on 16 vCPUs (AMD EPYC).", "a search for a step's saddles with the learned potential PET-MAD (72 atoms): 1,091 s on 16 vCPUs (Intel Xeon).", "rev-vdW-DF2 search for a saddle and its ends in our DFT code, with the learned potential PET-MAD choosing the steps (72 atoms): 21,049 s on 16 vCPUs (Intel Xeon).", "rev-vdW-DF2 relaxation of a slab in our DFT code (64 atoms): 27 s on 16 vCPUs (AMD EPYC).", "rev-vdW-DF2 single point on a slab in our DFT code, with a search for lower electronic states, 4 runs (64 to 72 atoms): 18 to 663 s each on 16 vCPUs (AMD EPYC, Intel Xeon).", "r²SCAN+rVV10 single point on a slab in our DFT code, with a search for lower electronic states, 2 runs (64 to 72 atoms): 101 to 175 s each on 16 vCPUs (AMD EPYC).", "optB88-vdW single point on a slab in our DFT code, with a search for lower electronic states, 2 runs (64 to 72 atoms): 40 to 244 s each on 16 vCPUs (AMD EPYC).", "RPBE single point on a slab in our DFT code, with a search for lower electronic states, 2 runs (64 to 72 atoms): 29 to 235 s each on 16 vCPUs (AMD EPYC).", "searches for saddles and their ends with a learned potential, and not DFT (72 atoms): 27 s on one shared H100.", "rev-vdW-DF2 force constants of an adsorbate by finite differences in our DFT code, 2 runs (72 atoms): 491 to 2,551 s each on 16 vCPUs (AMD EPYC, Intel Xeon)."]}